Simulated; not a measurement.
{"formula": "Cs2PoS2", "space_group": "Cmc2_1", "property": "refractive index and optical absorption", "method": {"name": "r²SCAN+rVV10 by independent particles, moved to HSE06's gap, without excitons, local fields, phonons or spin–orbit coupling", "program": "dft", "known_error": "In our tests on 54 crystals with direct gaps over 1.2 eV, it missed the refractive index measured below the gap by 3% on average, while Abbe numbers were about a quarter too high, and absorption near the edge was often only half the measured."}, "notes": ["If p, d or f levels of Po form a band edge, spin–orbit coupling mixes them, which can brighten a weak or forbidden transition, though not one that parity forbids, and can shrink the spread between polarisations.", "The onsets share the error of HSE06's gap. In our tests on 150 semiconductors to which it gave 1 to 4 eV, HSE06 missed the measured gap by 0.3 eV on average, and was up to about 1 eV too narrow in ionic ones.", "Coordinates of k are in the reciprocal axes of the conventional cell.", "The remaining notes are on the crystal's structure and ground state.", "Nearly all the compounds of Po from which the hull is built are copies of like elements' compounds, so a missing competing phase is likelier than usual.", "Without spin–orbit coupling, the gap in r²SCAN+rVV10 of a compound of Pb, Bi or Po can be far wider than the real one, as it is in PbTe and Bi₂Te₃.", "With spin–orbit coupling a gap in r²SCAN+rVV10 is usually too narrow, so it needn't be nearer the real one than the gap without."], "caution": "Some of these results are doubtful; see the notes after them.", "structure": {"cell": {"a": 7.678, "b": 11.51, "c": 7.977}, "sites": [["Cs", "4a", 0, 0.0711, 0], ["Cs", "4a", 0, 0.4039, 0.1844], ["Po", "4a", 0, 0.2717, 0.6331], ["S", "8b", 0.2469, 0.3301, 0.8316]], "relaxed_in": "r²SCAN+rVV10", "starting_structure": "a guess, made by putting other elements into another crystal's structure, with its cell estimated from like compounds, by learned potentials and a fit to DFT's volumes"}, "values": {"refractive_index_at_long_wavelengths": 2.49, "electronic_permittivity": 6.2, "refractive_index_at_589_nm": 2.9, "refractive_index_at_589_nm_by_polarisation": {"along a": 3.45, "along b": 2.2, "along c": 2.93}, "birefringence_at_long_wavelengths": 0.656, "birefringence_at_589_nm": 1.244, "abbe_number": null, "onset_of_direct_absorption_at_1_per_μm_eV": 1.75, "onset_above_band_gap_eV": 0.08, "onset_of_direct_absorption_at_10_per_μm_eV": 2.04, "direct_absorption_at_589_nm_per_μm": 9.3, "efficiency_of_an_ideal_solar_cell_0.5_μm_thick_by_direct_absorption_percent": 26.2}, "ground_state": {"method": "r²SCAN+rVV10", "program": "dft", "energy_above_hull_meV_per_atom": 0, "magnetic_order": "none"}, "notes_on_the_results": {"notes": ["Every transition is moved up by 0.44 eV, which makes the least direct gap 1.75 eV, as in HSE06. The band gap in HSE06 is 1.67 eV, and without phonons nothing is absorbed between the two.", "The transition across r²SCAN+rVV10's least direct gap, at the zone-boundary point k = (0, 1, 0), is weak: its Kane energy 2|p|²/m is 0.41 eV, as a mean over polarisations (0.00 along a, 0.00 along b and 1.2 along c). The first transition at that point whose mean Kane energy is 1 eV or more lies 0.63 eV higher.", "Some polarisation reaches 1 per μm at 1.75 eV, and at 2.28 eV all of them do, a spread of 0.52 eV. By axis, it is first reached at 1.77 eV along a, 2.28 eV along b and 1.75 eV along c.", "Up to 9 eV, the mean ε₂, smoothed by 0.1 eV, has peaks of 5.3 at 2.7 eV, 6.6 at 3.5 eV, 5.3 at 5.0 eV and 4.9 at 6.9 eV.", "Light of 589 nm lies above the direct gap, so the index there is the real part of a complex one, which we haven't tested and which can change fast with the wavelength. The mean index doesn't rise from 656 nm to 486, where it is 3.01 and 2.89, so it has no Abbe number.", "Sunlight (AM1.5G) offers 23.2 mA/cm² above the band gap of 1.67 eV, of which a film 500 nm thick on a mirror, with no reflection at its front, absorbs 20.7 by direct transitions. With only the radiative loss of a perfect absorber with that gap, a film's efficiency would be 26.2%.", "Spin–orbit coupling, which is left out, narrows the least direct gap by 0.12 eV, and may move the onsets by as much."]}, "run_times": {"this_property": ["HSE06 single point with band energies (10 atoms, 48 k-points, bands at 7 k-points): 79 s on 16 vCPUs (Intel Xeon).", "r²SCAN+rVV10 single point with independent-particle optics, 2 runs (10 atoms, 48 k-points): 53 s (1 k-point for the optics, 18 empty bands) and 11 min (61 empty bands, k·p interpolation between the k-points) on 4 vCPUs (Intel Xeon).", "Together these used 68 vCPU-minutes."]}}